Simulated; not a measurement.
{"formula": "Y5AuSn3", "space_group": "P6_3/mcm", "property": "magnetic moments under pressure", "method": {"name": "r²SCAN, from cells of slightly less and more volume with the shape and atoms relaxed, at 0 K", "program": "dft", "known_error": "In our tests of r²SCAN on three strongly magnetic metals, the net moment's fall with pressure was within 12% of the measured one in two of them, but three times too small in YFe₂, and in 29 crystals whose d ln m/d ln V was 1 or more, another meta-GGA found no magnetic order in half, and typically differed by a factor of two in the rest."}, "notes": ["The values leave out spin–orbit coupling."], "caution": "The crystal's structure or ground state is in some doubt; see the notes after the results.", "structure": {"cell": {"a": 9.152, "c": 6.703}, "sites": [["Y", "4d", "1/3", "2/3", 0], ["Y", "6g", 0.2644, 0, 0.25], ["Au", "2b", 0, 0, 0], ["Sn", "6g", 0.6114, 0, 0.25]], "relaxed_in": "r²SCAN", "starting_structure": "a guess, made by putting other elements into another crystal's structure, and relaxing or resizing it with learned potentials"}, "values": {"log_moment_slope_with_log_volume": -1.51, "hydrostatic_bulk_modulus_GPa": 66.0}, "ground_state": {"method": "r²SCAN", "program": "dft", "energy_above_hull_meV_per_atom": 15, "magnetic_order": "ferromagnetic", "kind_of_order_is_decided_in_this_method": false}, "notes_on_the_results": {"notes": ["With 2% less and more volume (steps of 0.02 in ln V), and the shape and atoms relaxed, in the same magnetic order, the pressure changes by +1.38 and −1.26 GPa, which is a bulk modulus of 66.0 GPa. Each 1% of volume changes a by 0.24% and c by 0.53%.", "The integral of the spin density's size, which is 0.17 μB per atom, changes by +2.54% when squeezed and by −3.50% when stretched, so d ln m/d ln V is −1.51. The net moment changes by +0.033 and −0.046 μB per formula unit.", "The remaining notes are on the crystal's structure and ground state.", "The magnetic order is undecided, since the lowest states are too close to rank with confidence. DFT often gives a metal weak moments that the real one lacks, so this one's may not be real."]}, "run_times": {"this_property": ["r²SCAN relaxation in a fixed cell, 5 runs (18 atoms, 288 k-points, spin-polarised): from 89 s (4 steps) to 2.8 min (3 steps) on 16 vCPUs, summing to 11 min."]}}